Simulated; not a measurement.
{"formula": "Tb6Co2Ga", "space_group": "Immm", "property": "magnetic moments under pressure", "method": {"name": "r²SCAN, from cells of slightly less and more volume with the shape and atoms relaxed, at 0 K", "program": "our DFT code", "known_error": "In our tests of r²SCAN on three strongly magnetic metals, the net moment's fall with pressure was within 12% of the measured one in two of them, but three times too small in YFe₂, and in 29 crystals whose d ln m/d ln V was 1 or more, another meta-GGA found no magnetic order in half, and typically differed by a factor of two in the rest; none of those tests used our PAW files with 4f in the core."}, "notes": ["The remaining notes are on the crystal's structure and ground state.", "Tb is calculated as trivalent, with its 4f electrons held in the core, so their moment and levels are left out. Its PAW file is pslibrary's, regenerated with an added f projector that was set by agreement with VASP.", "r²SCAN puts the magnetic metals Cr, Fe and Co too low in energy beside many of their compounds, so one that has been made can seem unstable, most of all where that element is among its competing phases.", "r²SCAN can give a metal moments that are too large, or that the real one lacks, and can choose the wrong order."], "structure": {"cell": {"a": 9.237, "b": 9.651, "c": 9.828}, "sites": [["Tb", "8l", 0, 0.3047, 0.2389], ["Tb", "8m", 0.1874, 0, 0.1724], ["Tb", "8n", 0.28, 0.3211, 0], ["Co", "4g", 0, 0.1639, 0], ["Co", "4i", 0, 0, 0.3881], ["Ga", "2b", 0, 0.5, 0.5], ["Ga", "2d", 0.5, 0, 0.5]], "relaxed_in": "r²SCAN", "starting_structure": "a calculated one from the Materials Project"}, "values": {"log_moment_slope_with_log_volume": 5.38, "hydrostatic_bulk_modulus_GPa": 55.1}, "ground_state": {"method": "r²SCAN", "program": "our DFT code", "energy_above_hull_meV_per_atom": 12, "magnetic_order_without_4f_moments": "antiferromagnetic"}, "notes_on_the_results": {"notes": ["With 2% less and more volume (steps of 0.02 in ln V), and the shape and atoms relaxed, in the same magnetic order, the pressure changes by +1.14 and −1.06 GPa, which is a bulk modulus of 55.1 GPa. Each 1% of volume changes a by 0.29%, b by 0.37% and c by 0.34%.", "The integral of the spin density's size, which is 0.41 μB per atom, changes by −11.21% when squeezed and by +10.30% when stretched, so d ln m/d ln V is 5.38."]}, "run_times": {"this_property": ["Our DFT code, r²SCAN relaxation in a fixed cell, 8 runs (36 atoms, 120 k-points, spin-polarised): from 77 s (1 step) to 9.3 min (4 steps) on 16 vCPUs, summing to 35 min."]}}